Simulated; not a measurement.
{"material": "amorphous SiO₂/largely crystalline HfO₂ with an oxide layer of 75% Sn and 25% Mo", "family": "dipole layers between amorphous silica and largely crystalline hafnia", "design": {"dopant": "Sn", "codopant": "Mo", "share": 25}, "added_cations_1e14_per_cm2": {"Mo": 1.81, "Sn": 5.44}, "method": "Learned potentials made this structure. NEP89 quenched the two films, and PET-MAD relaxed them, and then, with every mass set to 25 u, melted the middle of the stack at 5000 K, held it at 3200 K for 4.5 ps, cooled it to 1400 K in 9 ps and then to 100 K, and relaxed it. r²SCAN in our DFT code at 500 eV (PAW, Γ point, dipole correction) then relaxed it for up to 12 steps, towards 0.12 eV/Å. Atoms tagged 0 stayed where the potentials put them, and those tagged 2 moved as one body. The undoped stacks' and crystalline oxides' values were calculated beforehand in our DFT code, with the same PAW files. A threshold shift is the vacuum step of a blank, which is the same stack with a layer of HfO₂, less this stack's.", "check_against_measurements": {"summary": "This method missed its check against measured shifts twice. At first, against the stack with no layer, only three of La, Al, Y, Mg and Sc had the right sign, where four were asked. The blank was brought in after that, and Ti, Ta, Sr and three lanthanides were tried, the last with Y standing in for them in the melt. Differences between layers were then 0.32 V off (root mean square), where 0.25 was allowed and predicting no change gives 0.44. Against the blank, ten of the 11 shifts were too negative, and two of the three measured as positive weren't reproduced. The most negative shift was about twice the largest reported for it, and for the four new elements with negative measured shifts, differences were no better than predicting none. So the check supports a large change's direction, and not its size. Most measured doses are unknown, and two values are inferred from abstracts. The other elements, and the gap, thickness and energy, are unchecked.", "properties": {"threshold shift": {"bar": "missed, with differences between layers 0.32 V off, where 0.25 was allowed and predicting no change gives 0.44, and two of three measured positive shifts not reproduced", "least_change_taken_as_resolved": "0.75 V"}}}, "limits": "There is no silicon channel, gate metal or fixed charge, and the layer was put at the interface by hand. The potentials have no explicit long-range electrostatics. PET-MAD's energies favour large dipoles more than r²SCAN's do, so it probably exaggerates differences between layers. The slab's free faces can set its gap. The melt's height is fixed by an assumed volume for each oxide, which the added thickness mostly repeats.", "zero_of_the_shifts": "The blank only adds HfO₂ to HfO₂, which should shift nothing, yet its vacuum step lies 0.26 ± 0.05 V from that of the stack with no layer, for an unknown cause. So the zero of these shifts is unsure by about that much, and those from the blank were mostly more negative than the measured ones. This layer's mean shift is negative from the blank and positive from the stack with no layer, so the calculation doesn't show which way it moves a threshold.", "cells": 120, "threshold_shift_V": {"mean": -0.128, "standard_error": 0.074}, "added_thickness_angstrom": {"mean": 3.218, "standard_error": 0.027}, "slab_gap_r2SCAN_plus_HSE06_opening_eV": {"mean": 3.297, "standard_error": 0.065}, "energy_per_cation_from_crystalline_oxide_eV": {"mean": 0.579, "standard_error": 0.034}, "single_cells_shifts_V": [0.7, -0.55, -0.56, 0.49, -0.22, 0.25, 0.05, 0.38, 0.08, -0.64, 0.03, -0.88, 1.02, -0.99, -1.04, -0.01, -0.56, 1.6, -0.1, -1.23, 0.39, -1.79, -0.6, 0.55, -0.38, 0.03, -0.1, 0.7, 0.21, -0.76, 0.1, -0.44, 0.05, 0.33, -1.6, 0.29, 0.17, 0.9, -0.2, -0.37, 0.75, -0.41, 0.66, 0.52, 0.51, -1.28, 0.03, -0.27, -0.2, -0.04, 1.43, 0.42, -1.07, 0.19, -0.45, -1.23, -0.67, -0.15, -0.65, -0.94, -0.34, -0.17, -0.41, -1.36, 1.07, 0.83, -0.13, -1.37, 0.01, -0.87, -2.04, -0.66, -0.31, 0.75, 0.27, 0.13, -0.64, 0.1, -0.87, 0.32, 0.64, -0.54, -0.69, -0.68, 1.29, 0.37, 0.25, -0.38, 0.36, -1.07, 0.38, -0.51, -1.72, -0.81, -0.29, 0.63, 0.13, 1.5, -1.68, -1.38, -0.57, 0.01, -0.04, 0.05, -0.25, 2.43, -0.42, 1.16, 1.1, -2.06, -0.51, -0.95, 0.71, -0.28, 0.64, -0.11, -1.65, 1.57, 0.93, 0.37], "report": "Means over 120 cells, each ± its standard error. Learned potentials melted, quenched and relaxed them, and r²SCAN relaxed their middles further.\nLeft out: 8 because the gap was under 0.2 eV.\nThreshold shift from the blank: −0.13 ± 0.07 V. Single cells scatter by 0.82 V, with quartiles of −0.64, −0.10 and +0.37 V.\nThat is a dipole of −0.05 ± 0.03 D for each added cation, counted positive where the hafnia's side is positive.\nFrom the stack with no layer, the shift would be +0.15 ± 0.08 V. The check against measurements didn't settle which zero is better. The two zeros give opposite signs here.\nFormal ionic charges on the same atoms, with no electronic screening, would give −0.01 ± 0.46 V from the blank.\nIn 3 of the cells, HSE06 at fixed atoms moves the shift by −0.04 ± 0.01 V. That isn't included.\nNo measured shift was compared for Mo.\nNo measured shift was compared for Sn.\nMo: effective coordination number 4.1, with Mo–O bonds of 1.80 Å. Of its oxygens, 11% also bind Si and 50% Hf. Its depths have a standard deviation of 1.4 Å.\nSn: effective coordination number 4.9, with Sn–O bonds of 2.02 Å. Of its oxygens, 32% also bind Si and 54% Hf. Its depths have a standard deviation of 2.1 Å.\nAgainst the stack with no layer, Si–O–Si bridges change by −0.8 ± 0.2 a cell, and oxygens on just one Si by +1.9 ± 0.4. Against the blank, whose HfO₂ itself opens about two bridges, they change by +1.2 ± 0.2 and −2.3 ± 0.4.\nCells with an O–O bond: 6.\nThickness added to the stack with no layer: +3.22 ± 0.03 Å. The melt was held 3.14 Å taller, by an assumed 43.2 Å³ for each added cation with its oxygen, so this thickness mostly repeats an input.\nGap of the whole slab: 3.30 ± 0.06 eV, against 5.09 in the blank. It is r²SCAN's mean of 2.24 eV, plus the 1.05 eV that HSE06 adds in 3 of the cells.\nIn r²SCAN the highest filled state lies 94% on O, with 35% in the two unmelted outer layers. In r²SCAN the lowest empty state lies 44% on O, 38% on Mo, 14% on Sn, with 0% in the two unmelted outer layers. A state's shares are as our DFT code divides it among the atoms, and another division would give other shares.\nEnergy to take in a cation from MoO₃ (space group 52, relaxed in r²SCAN in VASP) and SnO₂ (space group 136, relaxed in r²SCAN in VASP): +0.58 ± 0.03 eV. It includes what the fast quench leaves in the glass.\nr²SCAN's root mean square force on the melted atoms was 0.23 eV/Å before it relaxed them. The largest force left in a cell has a median of 0.10 eV/Å, and is at most 1.90.", "run_times": ["melt and quench of 2 cells with the learned potential PET-MAD, 64 runs (170 atoms): 3,435 to 5,877 s each on 4 vCPUs (AMD EPYC, Intel Xeon).", "r²SCAN relaxation in our DFT code, 128 runs (170 atoms): 149 to 1,060 s each on 16 vCPUs (AMD EPYC, Intel Xeon).", "HSE06 single point in our DFT code, 3 runs (170 atoms): 478 to 799 s each on 16 vCPUs (AMD EPYC, Intel Xeon)."]}